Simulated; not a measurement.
{"formula": "Mg16RhAl12", "space_group": "R3m", "property": "relaxed structure and formation energy", "method": {"name": "r²SCAN", "program": "dft", "known_error": "On alloys and other crystals with few anions or none in our tests, it missed measured formation enthalpies by 0.05 eV per atom and volumes by 1.5% on average. Its competing phases and elements may have used any of our builds. Put on one zero, their energies agreed within 0.13 meV per atom in nine of ten, but about one magnetic run in fifty ended in another state."}, "notes": ["A learned potential took the relaxation's first steps, and DFT finished it. No distortion of lower symmetry was looked for, except any that an order of spins or orbitals brings, so the crystal may be unstable against one.", "The hull is built from a list of measured and predicted phases of these elements, in the same method. Most of those were relaxed by a learned potential and then loosely by DFT, which in a few left the potential's cell as it was.", "In our tests the cohesive energies of 22 transition metals missed by 0.4 eV per atom on average, and a compound carries its elements' errors in proportion.", "The states at the Fermi level are averaged over about 0.1 eV.", "A label such as Mg1 counts that element's sites, in the structure's order.", "The formation energy is relative to hcp Mg, fcc Rh and fcc Al.", "Our list of phases has no other structure of this formula, so none was compared.", "The relaxed crystal is itself among the listed phases, one from the Materials Project."], "structure": {"cell": {"a": 14.462, "c": 9.222}, "sites": [["Mg", "3a", 0, 0, 0], ["Mg", "9b", 0.0867, 0.9133, 0.4915], ["Mg", "9b", 0.1187, 0.8813, 0.8942], ["Mg", "9b", 0.1975, 0.8025, 0.1295], ["Mg", "18c", 0.042, 0.3575, 0.3744], ["Rh", "3a", 0, 0, 0.2773], ["Al", "9b", 0.2037, 0.7963, 0.6178], ["Al", "9b", 0.2698, 0.7302, 0.3922], ["Al", "18c", 0.1527, 0.4858, 0.8602]], "relaxed_in": "r²SCAN", "before_relaxation": {"source": "a calculated one from the Materials Project", "space_group": "R3m", "cell": {"a": 14.667, "c": 9.198}, "sites": [["Mg", "3a", 0, 0, 0], ["Mg", "9b", 0.0866, 0.9134, 0.4962], ["Mg", "9b", 0.1176, 0.8824, 0.8965], ["Mg", "9b", 0.1975, 0.8025, 0.1325], ["Mg", "18c", 0.0413, 0.3574, 0.3775], ["Rh", "3a", 0, 0, 0.282], ["Al", "9b", 0.203, 0.797, 0.6195], ["Al", "9b", 0.2698, 0.7302, 0.3951], ["Al", "18c", 0.1532, 0.4858, 0.8632]]}}, "values": {"formation_energy_eV_per_atom": -0.067, "energy_above_hull_meV_per_atom": 44, "cohesive_energy_eV_per_atom": 2.68, "band_gap_eV": 0.0, "states_at_fermi_level_per_eV_per_atom": 0.35, "unenhanced_sommerfeld_coefficient_mJ_per_K2_per_mol_of_atoms": 0.81, "density_g_per_cm3": 2.43, "volume_Å3_per_atom": 19.2, "magnetic_order": "none", "dimensions_of_bonding": 3, "is_polar": true, "nearest_neighbours_Å": {"Mg–Rh": 2.56, "Al–Al": 2.61, "Mg–Al": 2.85, "Mg–Mg": 2.93}, "neighbours": {"Mg1": "1 Rh at 2.56 Å, 12 Al (3 at 2.99, 6 at 3.17 and 3 at 3.28 Å) and 3 Mg at 3.13 Å", "Mg2": "5 Al (2 at 2.91, 2 at 3.05 and 1 at 3.16 Å), 1 Rh at 2.94 Å and 6 Mg (2 at 2.99, 2 at 3.22 and 2 at 3.43 Å)", "Mg3": "6 Mg at 2.93 to 3.49 Å and 9 Al at 3.01 to 3.39 Å", "Mg4": "7 Mg at 2.93 to 3.05 Å and 5 Al (3 at 3.03 and 2 at 3.04 Å)", "Mg5": "5 Al at 2.85 to 3.06 Å and 8 Mg at 3.00 to 3.49 Å", "Rh": "4 Mg (1 at 2.56 and 3 at 2.94 Å) and 6 Al at 2.73 Å", "Al1": "3 Al (1 at 2.66 and 2 at 2.77 Å) and 9 Mg at 2.90 to 3.32 Å [distorted icosahedron]", "Al2": "3 Al (1 at 2.66 and 2 at 2.75 Å) and 8 Mg at 2.91 to 3.03 Å", "Al3": "3 Al (1 at 2.61, 1 at 2.62 and 1 at 2.77 Å), 1 Rh at 2.73 Å and 8 Mg at 2.85 to 3.39 Å"}, "lowest_mixture_of_other_formulas": [{"formula": "Mg3Al2", "space_group": "P4_132", "share_of_atoms": 0.819, "formation_energy_eV_per_atom": -0.018, "structure_is_from": "OQMD"}, {"formula": "Rh2Al5", "space_group": "P6_3/mmc", "share_of_atoms": 0.121, "formation_energy_eV_per_atom": -0.797, "structure_is_from": "the Materials Project"}, {"formula": "Mg", "share_of_atoms": 0.06}], "energy_above_that_mixture_meV_per_atom": 44}, "notes_on_the_results": {"notes": ["No moments survive from a start with parallel spins."]}, "run_times": {"relaxation_and_ground_state": ["The learned potential PET-MAD, first guess at the structure, which DFT may not use (29 atoms): 14 s on 4 vCPUs (AMD EPYC).", "r²SCAN single point, 2 runs (29 atoms): 35 s (4×4×4 k-mesh, light settings) and 67 s (3×3×3 k-mesh, spin-polarised) on 4 vCPUs (Intel Xeon).", "r²SCAN single point, 2 runs (29 atoms): 10 s (4×4×4 k-mesh, spin-polarised, light settings) and 37 s (6×6×6 k-mesh) on 16 vCPUs.", "r²SCAN relaxation (29 atoms, 80 k-points, 5 steps): 15 s on 16 vCPUs (AMD EPYC).", "r²SCAN single point with band energies (29 atoms, 5×5×5 k-mesh, bands at 66 k-points): 67 s on 16 vCPUs (Intel Xeon).", "Together these used 42 vCPU-minutes."]}}